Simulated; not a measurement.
{"formula": "Mn2Ir", "space_group": "Pnma", "property": "magnetocrystalline anisotropy and orbital moments", "method": {"name": "r²SCAN with spin–orbit coupling, in the projected form, by second variation, summed by tetrahedra, without the spins' canting", "program": "dft", "known_error": "On 20 ferromagnetic metals in our tests, given their measured structures and orders, it had the measured easy direction for 16 and the anisotropy constant within a factor of two for 10, but another order can reverse its sign. r²SCAN has no unique form for spins that can tilt. On 60 random magnets with small cells, in the DFT code but with smearing, older PAW data and coarser k-meshes, the spin–orbit part in its multicollinear form, which we trust less, differed from the projected form's by a median of 21%, and had the other sign for 6."}, "notes": ["With so heavy an element, second variation can be a third off a self-consistent result.", "The anisotropy is for 0 K, and includes the dipolar energy. We haven't tested the orbital moments against measurements.", "The remaining notes are on the crystal's structure and ground state.", "A non-collinear magnetic order, of which none was calculated, may be lower.", "r²SCAN can give a metal moments that are too large, or that the real one lacks, and can choose the wrong order.", "r²SCAN's large moments on Mn made several metals' volumes over 5% too large in our tests."], "structure": {"cell": {"a": 4.805, "b": 4.312, "c": 8.176}, "sites": [["Mn", "4c", 0.1789, 0.25, 0.017], ["Mn", "4c", 0.135, 0.25, 0.6717], ["Ir", "4c", 0.1959, 0.25, 0.34]], "relaxed_in": "r²SCAN", "starting_structure": "a calculated one from the Alexandria database"}, "values": {"anisotropy_constant_MJ_per_m3": 5.49, "anisotropy_energy_meV_per_magnetic_atom": 0.73, "easy_axis": "b", "hard_axis": "c", "direction_is_clear_of_the_k_point_error": true, "orbital_moments_μB": {"spins along b": {"Mn1": 0.045, "Mn2": 0.027, "Ir": -0.035}, "spins along a": {"Mn1": 0.042, "Mn2": 0.044, "Ir": -0.012}}}, "ground_state": {"method": "r²SCAN", "program": "dft", "energy_above_hull_meV_per_atom": null, "magnetic_order": "antiferromagnetic"}, "notes_on_the_results": {"notes": ["In the calculated order, spins are opposed in all of the Mn1–Mn2 pairs at 2.65 Å and in all at 2.68 Å. An element's sites are numbered as they come in the structure. The real crystal's pattern can be another.", "Spin–orbit coupling is added to the collinear state by second variation. In r²SCAN the spin moments within atomic spheres are Mn1 ±3.67, Mn2 ±3.74, Ir ±0.06 μB.", "The easiest direction is b. Spins along a cost 0.73 meV per magnetic atom more, and along c, the hardest, 1.89. The barrier between the first two is K = 5.49 MJ/m³, to within about 0.33 from the k-points and how they are summed.", "In meV per magnetic atom, the energy along a less that along b is made of +0.75 from spin–orbit coupling in second variation with smearing, −0.09 from removing the smearing and +0.06 from the dipolar fields between the atoms (without a sample's shape). Half the change in each element's spin–orbit energy is Mn −0.19, Ir +1.02. That splits what two elements cause together equally between them, and would add up to the first part if second order were exact.", "Orbital moments are means over a site's atoms, projected on orthogonalised (Löwdin) atomic orbitals, in second variation, and positive where parallel to the atom's spin.", "The dipolar part is summed over the spin density of the run without spin–orbit coupling. It leaves out each atom's field on itself, taking an atom to be all the points that lie nearest to it.", "In its projected form, r²SCAN sees the spin density only along the direction that is being tested, so a tilt of the spins away from that direction has no exchange field. Symmetry lets the spins cant when they lie along some of these directions. The projected form leaves out the energy of that canting, which can exceed the whole anisotropy, and reverse its sign.", "The finest k-mesh has 2,048 points. The directions' energies are summed on it by tetrahedra, which have no smearing but converge more slowly with the k-mesh. The density, the spin and orbital moments and the elements' shares have a Gaussian smearing of 0.1 eV. The PAW data and the cutoff, of 627 eV, are the defaults of the DFT code.", "The remaining notes are on the crystal's structure and ground state.", "The energy above the hull isn't given."]}, "run_times": {"this_property": ["r²SCAN single point (12 atoms, 256 k-points, spin-polarised): 58 s on 8 vCPUs (Intel Xeon).", "NumPy and SciPy, dipolar sum over the spin density: 7 s on 8 vCPUs (Intel Xeon).", "r²SCAN single point with force-theorem magnetic anisotropy, continued from the converged state (12 atoms, 256 k-points, 2,048-point k-mesh for the non-self-consistent bands, spin-polarised): 8.3 min on 8 vCPUs (Intel Xeon).", "Together these used 75 vCPU-minutes."]}}